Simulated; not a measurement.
{"formula": "BaTe", "space_group": "P6_3/mmc", "property": "point defect", "of": {"defect": "Sm on Ba's site"}, "method": {"name": "r²SCAN+rVV10 supercell at one k-point, searched from several starting structures in PBEsol, corrected for its size, and set against HSE06's band edges, with the 4f electrons of Sm held in the core, as many as Sm³⁺ has", "program": "VASP 6.6.1, with our DFT code for the band edges and the permittivity, and pydefect 0.10.1 for the correction", "known_error": "This sort of defect wasn't checked systematically, but donors' levels deeper than 0.1 eV were 0.4 eV from measured ones on average, and anion vacancies' 0.6 eV; any level at which the 4f shell of Sm gains or loses an electron is missing, and so is any charge that needs one; formation energies were 0.5 eV off for Schottky and Frenkel pairs, nearly all in halides, and a like calculation of neutral oxygen vacancies was 0.8 eV off."}, "notes": ["Charges from +1 to −1 were calculated, in a supercell of 48 atoms whose images lie 9.6 Å apart. There, at one mean-value k-point, away from Γ, VASP relaxed eleven defect structures with PBEsol, and then, with r²SCAN+rVV10, the best at each charge that the defect held. A relaxation stops, often at its first step in the second functional, once it is predicted to gain under 4 meV more in the first or 8 meV in the second, and that gain is counted. One that runs out of steps may have up to 50 meV left. The size correction (after Kumagai and Oba) uses a static permittivity of 9.3 to 13.2 by axis.", "The competing phases have Sm only as trivalent, so a real phase with another valence could raise the defect's least cost.", "The 4f electrons of Sm are held in the core, so any band edge, level or trapping that they would bring is left out.", "Only the nearest neighbours are listed, so longer bonds may be left out.", "The remaining notes are on the crystal's structure and ground state.", "The gap in r²SCAN+rVV10 is typically 20 to 30% too narrow, by our tests."], "caution": "Some of these results are doubtful; see the notes after them.", "structure": {"cell": {"a": 4.803, "c": 8.586}, "sites": [["Ba", "2c", "1/3", "2/3", 0.25], ["Te", "2a", 0, 0, 0]], "relaxed_in": "r²SCAN+rVV10", "starting_structure": "a calculated one from the Alexandria database"}, "values": {"host_band_gap_eV": 2.01, "stable_charges": [1, 0], "further_charges_may_be_stable": true, "transition_levels": [{"charges": "+1/0", "above_valence_band_eV": null, "below_conduction_band_eV": null}], "formation_energy_with_fermi_level_at_valence_band_top_eV": {"+1": -0.99, "0": null, "-1": 2.78}, "formation_energy_with_fermi_level_in_mid_gap_eV": 0.02, "growth_for_these_energies": {"favours_the_defect": "most", "chemical_potentials_from_elements_at_0_K_eV": {"Sm": -0.07, "Ba": -0.8}, "in_equilibrium_with": ["solid SmTe from OQMD"]}, "unpaired_electrons_outside_4f_shells": {"+1": 0, "0": 1}}, "ground_state": {"method": "r²SCAN+rVV10", "program": "our DFT code", "energy_above_hull_meV_per_atom": 79, "magnetic_order": "none"}, "notes_on_the_results": {"notes": ["Aligned by the mean electrostatic potential, HSE06's valence-band top lies 0.24 eV below r²SCAN+rVV10's, and its conduction-band bottom 0.24 eV above r²SCAN+rVV10's, whose gap is 1.53 eV with the supercell's settings. These values leave out spin–orbit coupling, which narrows the ground state's gap by 0.09 eV. Unless it is said below, a deep level stays put while those edges move, so its depth changes by that edge's shift.", "It isn't known whether the defect can turn negative.", "At a charge of +1, it has 6 Te at 3.27 Å, where Ba had 6 Te at 3.51 Å. At a charge of 0 the defect has the localised electron. 42% of its orbital is on one Sm, with 23% in all on three Ba, up to 4.8 Å away. The Sm's 6 bonds to Te, of 3.27 Å, lengthen by 0.01 Å. Farther out, seven Ba at 5.12 to 6.94 Å move most, by 0.06 Å.", "The following capture's numbers are only for information, and aren't settled, since the energy of one of its two charges isn't. At a charge of 0 the defect can capture a hole from the valence-band top, which frees 1.73 eV. The atoms then move, by 2.4 amu^½ Å in mass-weighted distance, and give 0.15 eV to phonons, so the emission peaks at 1.57 eV. Of that relaxation, 0.04 eV is the correction for the cell's size, mostly for the ions' polarisation beyond it. The motion and its forces are only those within the cell. By the forces that set off that motion, the phonons' mean energy is 16 meV, and so the Huang–Rhys factor is 9.5. That makes the band 0.12 eV wide at half its height in the cold, and 0.21 eV at 300 K. The two states' parabolas cross 4.1 eV up, which is the classical barrier to capture without light. Any error in HSE06's gap passes into these energies.", "At a charge of 0 the electron is loosely trapped. In our tests such ones came out up to 1.1 eV deeper than in HSE06, so that charge's energy and levels aren't settled.", "These numbers aren't settled, and are only for information. With the Fermi level at the valence-band top, the formation energy came out at 0.74 eV at a charge of 0. A localised carrier's energy is from an orbital of the distorted cell without it, and moves with its band edge from r²SCAN to HSE06. Counted from the valence-band top, the runs put the level (+1/0) at 1.73 eV.", "With the Fermi level less than 0.99 eV above the valence-band top its energy is below zero, so it would form until it had pushed the Fermi level back.", "The remaining notes are on the crystal's structure and ground state.", "The crystal lies 79 meV per atom above another structure of this formula, a measured one (COD 9008602) in space group Fm-3m."]}, "run_times": {"this_property": ["Our DFT code, r²SCAN single point, 2 runs (4 atoms): 4 s (75 k-points) and 5 s (320 k-points) on 4 vCPUs (AMD EPYC).", "Our DFT code, r²SCAN single point with band energies, 3 runs (4 atoms): from 5 s (75 k-points, bands at 19 k-points) to 7 s (144 k-points, bands at 4 k-points) on 4 vCPUs, summing to 19 s.", "Our DFT code, HSE06 single point with band energies (4 atoms, 75 k-points, bands at 1 k-point): 20 s on 16 vCPUs (Intel Xeon).", "Our DFT code, r²SCAN DFPT Γ-point phonons, permittivity and Born charges with their ground state (4 atoms, 144 k-points, 405-point k-mesh for the density and further k-points of its own for the field's response): 99 s on 4 vCPUs (Intel Xeon).", "pydefect, finite-size charge corrections, 17 runs: 2 to 5 s each on 4 vCPUs, summing to 60 s.", "Its runs, timed or not, include those on the perfect crystal, and any on an element, but not those behind its hull of competing phases."]}}